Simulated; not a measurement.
{"formula": "Cs2NaBiCl6", "space_group": "Fm-3m", "property": "relaxed structure and ground state", "method": {"name": "BEEF-vdW", "program": "VASP 6.6.1", "in_general": "The crystal is relaxed with density functional theory in VASP, a plane-wave PAW code, using BEEF-vdW, a nonlocal van der Waals functional that was trained on molecules, solids and surfaces, with spin. DFT starts from a learned potential's guess (PET-MAD or PET-OMat) where that lies near the starting structure, and from the starting structure too where the guess goes far. A few collinear magnetic orders are tried wherever a moment survives, and the relaxation keeps the starting symmetry unless such an order lowers it. All this is at 0 K, for perfectly ordered crystals, without zero-point energy, spin–orbit coupling or a Hubbard U. VASP gives the energies, forces and stresses, and our own optimiser moves the atoms and the cell, with the stress corrected for the finite cutoff.", "caveats": ["Spin–orbit coupling, which is left out, may narrow this gap. In our tests on 266 insulators with bismuth, pooled over methods from PBE and r²SCAN to hybrids and G₀W₀, it took 0.45 eV off the gap in the median, and up to 1.7."]}, "values": {"volume_Å3_per_atom": 34.53, "density_g_per_cm3": 3.42, "formation_energy_eV_per_atom": -1.805, "band_gap_eV": 3.82, "least_direct_gap_eV": 3.95, "magnetic_order": "none"}, "structure": {"cell": {"a": 11.137}, "sites": [["Cs", "8c", 0.25, 0.25, 0.25], ["Na", "4a", 0, 0, 0], ["Bi", "4b", 0.5, 0.5, 0.5], ["Cl", "24e", 0.2535, 0, 0]], "relaxed_in": "BEEF-vdW", "starting_structure": "a measured one from the Crystallography Open Database", "before_relaxation": {"space_group": "Fm-3m", "cell": {"a": 10.843}, "sites": [["Cs", "8c", 0.25, 0.25, 0.25], ["Na", "4a", 0, 0, 0], ["Bi", "4b", 0.5, 0.5, 0.5], ["Cl", "24e", 0.2523, 0, 0]]}}, "measured": ["Measured at 298 K: a = 10.843 Å (Majher et al., Chemistry of Materials, 2019; COD 4002957). The relaxed volume is 8.4% larger. In the measured cell, the relaxed fractional coordinates put every atom within 0.02 Å of its measured place."], "notes_on_the_results": {"notes": ["Relaxed Cs₂NaBiCl₆: space group Fm-3m, 10 atoms in the primitive cell, 34.53 Å³ per atom, 3.42 g/cm³", "Neighbours: Cs has 12 Cl at 3.94 Å [CsCl₁₂ cuboctahedron]. Na has 6 Cl at 2.82 Å [NaCl₆ octahedron]. Bi has 6 Cl at 2.75 Å [BiCl₆ octahedron]. Cl has 1 Bi at 2.75 Å, 1 Na at 2.82 Å and 4 Cs at 3.94 Å.", "Formation energy: −1.805 eV per atom, from bcc Cs (space group Im-3m), bcc Na (space group Im-3m), rhombohedral Bi (space group R-3m) and Cl₂ molecules.", "Magnetism: no moments survive from a start with parallel spins.", "Band gap (BEEF-vdW): 3.82 eV, indirect, from W to L. The least direct gap is 3.95 eV, at L. Spin–orbit coupling, which is left out, may narrow this gap. In our tests on 266 insulators with bismuth, pooled over methods from PBE and r²SCAN to hybrids and G₀W₀, it took 0.45 eV off the gap in the median, and up to 1.7."]}, "run_times": {"this_calculation": ["VASP, BEEF-vdW single point (10 atoms, 16 k-points, spin-polarised, light settings): 61 s on 16 vCPUs (AMD EPYC).", "The learned potential PET-OMat, finite-difference Hessian to precondition DFT's relaxation, 3 runs (10 atoms): 7 to 11 s each on 4 vCPUs (AMD EPYC), summing to 28 s.", "VASP, BEEF-vdW relaxation, 3 runs (10 atoms, 3 steps): from 2.6 min (16 k-points) to 3.3 min (4×4×4 k-mesh) on 16 vCPUs (AMD EPYC), summing to 8.9 min.", "VASP, BEEF-vdW single point with band energies (10 atoms, 3×3×3 k-mesh, bands at 33 k-points): 93 s on 16 vCPUs (AMD EPYC).", "Together these used 3.1 vCPU-hours."]}}